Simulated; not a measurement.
{"formula": "Rb3Mg2USe6", "space_group": "C2/m", "property": "electric field gradients and quadrupole couplings", "method": {"name": "r²SCAN+rVV10", "program": "dft", "known_error": "In our tests on 74 crystals, none a known magnet or with a U, 83 quadrupole couplings lay typically 10% from the measured ones, but small ones can be far off, and in four salts with nearly degenerate d orbitals Fe's Mössbauer splittings were mostly 1.6 to 3 times too large."}, "notes": ["The gradients are for atoms at rest. Vzz is the tensor's principal value of largest size. A coupling is the size of eQVzz/h, for the isotope's tabulated quadrupole moment Q (Stone, IAEA, INDC(NDS)-0833, 2021). A site's number counts its element's sites in the structure's order.", "Spin–orbit coupling is left out, which can move the gradients at and beside U. In our tests it moved some heavy elements' by next to nothing, and Bi's in Bi₂Se₃ by over half.", "The remaining notes are on the crystal's structure and ground state.", "A partly filled 5f shell has several states in r²SCAN, and a calculation can end in one that is up to 0.1 eV per atom above the lowest, with another gap and another ranking of the magnetic orders.", "The ground state's moments on uranium are the spins alone, without the orbital moments that spin–orbit coupling brings. The real moments on uranium, and their order, may be quite different, or they may vanish.", "r²SCAN puts the filled 5f levels of uranium too high and the empty ones too low, so the real gap may be much wider than r²SCAN's.", "With spin–orbit coupling a gap in r²SCAN+rVV10 is usually too narrow, so it needn't be nearer the real one than the gap without.", "r²SCAN+rVV10 can choose the wrong magnetic order, or give one to a crystal that really has none."], "caution": "The crystal's structure or ground state is in some doubt; see the notes after the results.", "structure": {"cell": {"a": 7.037, "b": 12.195, "c": 8.222, "beta": 106.53}, "sites": [["Rb", "2a", 0, 0, 0], ["Rb", "4g", 0, 0.3306, 0], ["Mg", "4h", 0, 0.1664, 0.5], ["U", "2d", 0, 0.5, 0.5], ["Se", "4i", 0.2328, 0, 0.6913], ["Se", "8j", 0.2291, 0.3344, 0.69]], "relaxed_in": "r²SCAN+rVV10", "starting_structure": "a calculated one from the Alexandria database"}, "values": {"sites": {"Rb1": {"Vzz_1e21_V_per_m2": -7.11, "asymmetry": 0.02, "isotope": "87Rb", "quadrupole_coupling_size_MHz": 22.9, "highest_NQR_line_MHz": 11.5}, "Rb2": {"Vzz_1e21_V_per_m2": -7.05, "asymmetry": 0.01, "isotope": "87Rb", "quadrupole_coupling_size_MHz": 22.8, "highest_NQR_line_MHz": 11.4}, "Mg": {"Vzz_1e21_V_per_m2": 0.102, "asymmetry": 0.46, "Vzz_axis": "at 65° to its shortest bond (to Se)", "isotope": "25Mg", "quadrupole_coupling_size_MHz": 0.491, "highest_NQR_line_MHz": 0.142}, "U": {"Vzz_1e21_V_per_m2": null}, "Se1": {"Vzz_1e21_V_per_m2": 0.92, "asymmetry": 0.75}, "Se2": {"Vzz_1e21_V_per_m2": 1.06, "asymmetry": 0.56}}}, "ground_state": {"method": "r²SCAN+rVV10", "program": "dft", "energy_above_hull_meV_per_atom": 0, "magnetic_order": "antiferromagnetic"}, "notes_on_the_results": {"notes": ["In 10²¹ V/m², Vzz comes out as +8.33 (asymmetry 0.05) at U. That isn't given as a value, since the f shell may be partly filled, and this calculation can't be relied on for which of its orbitals are filled.", "The gradients are those of the magnetic state, whose order, uneven filling of the orbitals or slight distortion can give a site a gradient or an asymmetry that the structure's symmetry forbids. Where it makes a site's atoms differ, the largest is given. Vzz runs from +1.03 to +1.06 at Se2. An NQR line leaves out the hyperfine field of that order, which would split it.", "The remaining notes are on the crystal's structure and ground state.", "The ground state's band edges weren't searched for again with spin–orbit coupling, so its gap with that may be too wide."]}, "run_times": {"this_property": ["r²SCAN+rVV10 single point with electric field gradients (24 atoms, 72 k-points, spin-polarised): 1.9 min on 16 vCPUs (Intel Xeon)."]}}